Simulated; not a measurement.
{"formula": "C13H12O5", "space_group": "P2_1", "property": "relaxed structure and formation energy", "method": {"name": "r²SCAN+rVV10", "program": "dft", "known_error": "On molecular and organic crystals with hydrogen in our tests, none with a Hubbard U, it put 14 formation energies 0.1 eV per atom below their measured enthalpies, and made volumes 5% too small, on average. Its competing phases and elements may have used any of our builds. Put on one zero, their energies agreed within 0.13 meV per atom in nine of ten, but about one magnetic run in fifty ended in another state."}, "notes": ["The hull is built from a list of measured and predicted phases of these elements, in the same method. Most of those were relaxed by a learned potential and then loosely by DFT, which in a few left the potential's cell as it was.", "The formation energy leaves out zero-point energy, which matters with so much hydrogen.", "The cohesive energy is relative to free atoms, and not to free molecules.", "An organic compound can lie far above the hull and still keep, since its bonds change only over high barriers.", "The groups are judged by their atoms' distances, and leave out bonds to metals.", "A label such as C1 counts that element's sites, in the structure's order.", "The formation energy is relative to graphite, H₂ molecules and O₂ molecules.", "Our list of phases has no other structure of this formula, so none was compared.", "In a crystal of molecules, the gap in r²SCAN+rVV10 was typically 35 to 45% narrower than by G₀W₀ in our tests."], "structure": {"cell": {"a": 7.396, "b": 5.693, "c": 13.209, "beta": 102.39}, "sites": [["C", "2a", 0.0726, 0, 0.2876], ["C", "2a", 0.0932, 0.1867, 0.4668], ["C", "2a", 0.1133, 0.2313, 0.1295], ["C", "2a", 0.1389, 0.5217, 0.7467], ["C", "2a", 0.1484, 0.0269, 0.1889], ["C", "2a", 0.1507, 0.1961, 0.3656], ["C", "2a", 0.1706, 0.2491, 0.0363], ["C", "2a", 0.2432, 0.1698, 0.5434], ["C", "2a", 0.2458, 0.8439, 0.1554], ["C", "2a", 0.2655, 0.0645, 0.0022], ["C", "2a", 0.3049, 0.8636, 0.0626], ["C", "2a", 0.3898, 0.7855, 0.7787], ["C", "2a", 0.4059, 0.1647, 0.4973], ["H", "2a", 0.0495, 0.6969, 0.526], ["H", "2a", 0.0366, 0.3751, 0.1541], ["H", "2a", 0.1195, 0.3681, 0.329], ["H", "2a", 0.138, 0.4061, 0.9895], ["H", "2a", 0.237, 0.7654, 0.3685], ["H", "2a", 0.2498, 0.1641, 0.6258], ["H", "2a", 0.2736, 0.6853, 0.2013], ["H", "2a", 0.3059, 0.0794, 0.9284], ["H", "2a", 0.3807, 0.7198, 0.0374], ["H", "2a", 0.4049, 0.9752, 0.7778], ["H", "2a", 0.4355, 0.7151, 0.8566], ["H", "2a", 0.4658, 0.7014, 0.7267], ["O", "2a", 0.1069, 0.778, 0.3333], ["O", "2a", 0.1936, 0.7435, 0.7423], ["O", "2a", 0.2402, 0.3584, 0.7769], ["O", "2a", 0.3485, 0.1696, 0.3924], ["O", "2a", 0.4301, 0.6566, 0.4631]], "relaxed_in": "r²SCAN+rVV10", "before_relaxation": {"source": "a measured one from the Crystallography Open Database", "space_group": "P2_1", "cell": {"a": 7.584, "b": 5.761, "c": 13.331, "beta": 102.73}, "sites": [["C", "2a", 0.0776, 0, 0.2881], ["C", "2a", 0.0986, 0.1894, 0.4652], ["C", "2a", 0.114, 0.2237, 0.1294], ["C", "2a", 0.1302, 0.5133, 0.7453], ["C", "2a", 0.1497, 0.0234, 0.1896], ["C", "2a", 0.151, 0.1991, 0.3632], ["C", "2a", 0.1706, 0.2409, 0.0375], ["C", "2a", 0.2457, 0.1775, 0.5394], ["C", "2a", 0.2458, 0.8434, 0.1572], ["C", "2a", 0.2653, 0.0598, 0.005], ["C", "2a", 0.304, 0.8634, 0.0657], ["C", "2a", 0.3812, 0.7674, 0.775], ["C", "2a", 0.4038, 0.1741, 0.4934], ["H", "2a", 0.026, 0.6971, 0.5284], ["H", "2a", 0.045, 0.3511, 0.1517], ["H", "2a", 0.117, 0.3511, 0.3314], ["H", "2a", 0.141, 0.3801, 0.9945], ["H", "2a", 0.225, 0.7741, 0.367], ["H", "2a", 0.251, 0.1721, 0.61], ["H", "2a", 0.267, 0.7021, 0.199], ["H", "2a", 0.303, 0.0751, 0.9373], ["H", "2a", 0.367, 0.7371, 0.0452], ["H", "2a", 0.395, 0.9421, 0.7749], ["H", "2a", 0.424, 0.7031, 0.8443], ["H", "2a", 0.44, 0.6861, 0.7252], ["O", "2a", 0.1149, 0.7827, 0.3357], ["O", "2a", 0.1871, 0.7318, 0.7409], ["O", "2a", 0.2255, 0.3496, 0.7734], ["O", "2a", 0.3458, 0.1778, 0.3896], ["O", "2a", 0.4365, 0.6685, 0.4675]]}}, "values": {"formation_energy_eV_per_atom": -0.316, "energy_above_hull_meV_per_atom": 239, "cohesive_energy_eV_per_atom": 5.07, "band_gap_eV": 3.43, "gap_is_direct": true, "least_direct_gap_eV": 3.43, "density_g_per_cm3": 1.52, "volume_Å3_per_atom": 9.05, "magnetic_order": "none", "covalent_groups_of_non_metals_per_formula_unit": {"C13H12O5": 1}, "dimensions_of_bonding": 0, "is_polar": true, "nearest_neighbours_Å": {"H–O": 0.98, "C–H": 1.08, "C–O": 1.21, "C–C": 1.34}, "neighbours": {"C1": "1 O at 1.40 Å and 3 C (1 at 1.53, 1 at 1.54 and 1 at 1.55 Å)", "C2, C3, C7, C8, C9, C10 and C11": "1 H at 1.08 Å and 2 C at 1.34 to 1.49 Å (C–C–C 108 to 120°)", "C4 and C13": "2 O at 1.21 to 1.36 Å and 1 C at 1.46 to 1.54 Å", "C5": "3 C (1 at 1.39, 1 at 1.40 and 1 at 1.53 Å)", "C6": "1 H at 1.09 Å, 1 O at 1.44 Å and 2 C at 1.49 and 1.55 Å", "C12": "3 H at 1.09 Å and 1 O at 1.45 Å", "H1, H2, H3, H4, H6, H7, H8, H9, H10, H11 and H12": "1 C at 1.08 to 1.09 Å", "H5": "1 O at 0.98 Å, facing 1 O at 1.79 Å (O–H···O 156°)", "O1": "1 H at 0.98 Å and 1 C at 1.40 Å", "O2 and O4": "2 C at 1.33 to 1.45 Å (109 to 116° apart)", "O3 and O5": "1 C at 1.21 Å"}, "lowest_mixture_of_other_formulas": [{"formula": "H2O", "space_group": "R-3", "share_of_atoms": 0.5, "formation_energy_eV_per_atom": -1.067, "structure_is_from": "the Materials Project"}, {"formula": "C", "share_of_atoms": 0.417}, {"formula": "CH4", "space_group": "I-43m", "share_of_atoms": 0.083, "formation_energy_eV_per_atom": -0.258, "structure_is_from": "the Materials Project"}], "energy_above_that_mixture_meV_per_atom": 239}, "measured": ["Measured at 100 K: a = 7.584 Å, b = 5.761 Å, c = 13.331 Å and β = 102.73° (Fabra et al., Chemical communications (Cambridge, England), 2008; COD 7103471). The relaxed volume is 4.4% smaller. In the measured cell, the relaxed fractional coordinates put every atom but H within 0.13 Å of its measured place, and every H within 0.22 Å. A measured place of H is often rough, above all where it was found with X-rays, which hardly see H and put it too near the atom that it is bonded to."], "notes_on_the_results": {"notes": ["DFT reaches this structure both by itself and after a learned potential has taken the relaxation's first steps. No distortion of lower symmetry was looked for, except any that an order of spins or orbitals brings, so the crystal may be unstable against one.", "The strongest bonds, judged by their lengths, form separate C₁₃H₁₂O₅ groups, and the shortest contact between those is H–O at 1.79 Å. Between atoms other than H it is O–O at 2.72 Å.", "No moments survive from a start with parallel spins.", "The band gap is direct, at the zone-boundary point k = (0.5, 0, 0). Here k is in the reciprocal axes of the conventional cell."]}, "run_times": {"relaxation_and_ground_state": ["The learned potential PET-MAD, first guess at the structure, which DFT may not use (60 atoms): 35 s on 4 vCPUs (AMD EPYC).", "r²SCAN+rVV10 single point, 2 runs (60 atoms, 18 k-points, spin-polarised): 18 to 19 s each on 16 vCPUs (Intel Xeon).", "r²SCAN+rVV10 relaxation, 3 runs (60 atoms): from 32 s (12 k-points, 12 steps) to 44 s (80 k-points, 2 steps) on 16 vCPUs (Intel Xeon), summing to 1.9 min.", "r²SCAN+rVV10 single point with band energies, 2 runs (60 atoms, 18 k-points): 19 s (bands at 23 k-points) and 31 s (bands at 56 k-points) on 16 vCPUs (Intel Xeon).", "Together these used 56 vCPU-minutes."]}}